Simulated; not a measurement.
{"formula": "K2HgPo2", "space_group": "Ibam", "property": "Bader charges", "method": {"name": "r²SCAN+rVV10, with Bader's analysis of the density", "program": "our DFT code", "known_error": "In our tests on over 100 crystals, our DFT code's and VASP's mean charges of an element differed by 0.01 e in the median, and by about 0.3 e at most, in perchlorates, where our DFT code's match a calculation with all the electrons."}, "notes": ["A Bader charge is not an oxidation state: in a salt it's usually smaller, and in an alloy it also counts how the atoms share the space.", "Our own script averages the atoms' charges, and gives any maximum of the density on a bond between two like atoms of a non-metal or metalloid to those atoms.", "The values leave out spin–orbit coupling.", "The remaining notes are on the crystal's structure and ground state.", "Nearly all the compounds of Po from which the hull is built are copies of like elements' compounds, so a missing competing phase is likelier than usual.", "The ground state's two gaps alone don't show whether spin–orbit coupling has inverted the bands.", "Without spin–orbit coupling, the gap in r²SCAN+rVV10 of a compound of Pb, Bi or Po can be far wider than the real one, as it is in PbTe and Bi₂Te₃.", "With spin–orbit coupling a gap in r²SCAN+rVV10 is usually too narrow, unless the bands are inverted, so it needn't be nearer the real one than the gap without."], "structure": {"cell": {"a": 7.444, "b": 14.467, "c": 7.417}, "sites": [["K", "8j", 0.1955, 0.3652, 0], ["Hg", "4a", 0, 0, 0.25], ["Po", "8j", 0.2113, 0.1176, 0]], "relaxed_in": "r²SCAN+rVV10", "starting_structure": "a guess, made by putting other elements into another crystal's structure, with its cell estimated from like compounds, by learned potentials and a fit to DFT's volumes"}, "values": {"mean_charges_e": {"K": 0.79, "Hg": -0.03, "Po": -0.78}, "mean_basin_volumes_Å3": {"K": 24.1, "Hg": 27.7, "Po": 61.8}}, "ground_state": {"method": "r²SCAN+rVV10", "program": "our DFT code", "energy_above_hull_meV_per_atom": 0, "magnetic_order": "none"}, "run_times": {"this_property": ["Our DFT code, r²SCAN+rVV10 single point with Bader charges (10 atoms, 96 k-points): 89 s on 4 vCPUs (Intel Xeon)."]}}